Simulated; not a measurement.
{"fragment": "RhCl(PF3)", "formula": "RhPClF3", "covered_by": "CO*, 4 in the cell, or 4.0 a nm²", "face": "Rh(111)", "about": "Part of a network of reactions for the thermal atomic layer deposition of Rh on itself. The slab was cut from the crystal at rev-vdW-DF2's lattice (a = 3.811 Å), and is 6.6 Å thick, with its lowest 50% of atoms held. In rev-vdW-DF2's tests of this slab with Cl, CO and an adatom, a finer k-mesh than the energies' moved an energy of adsorption by up to 0.01 eV (0.6%), a wider cell (where the site was the same) by 0.04 eV (2.1%), and more held layers by 0.06 eV (3.0%), where the percentages are of those energies' mean size. The clean slab has no moment in rev-vdW-DF2, but r²SCAN+rVV10 has a magnetic state that is 3 meV an atom lower, which isn't used.", "method": "Plane-wave PAW DFT in our DFT code. rev-vdW-DF2 made the structures and vibrations, from starts that learned potentials proposed, and r²SCAN+rVV10, optB88-vdW and RPBE are single points on those structures. optB88-vdW is close kin to rev-vdW-DF2, so their agreement shows little. RPBE has no dispersion, so it binds large fragments too weakly, to the slab and to each other. A star marks what is adsorbed. Energies are electronic, with no zero-point energy unless they say so. PET-MAD ran with D3 dispersion. The slab is Rh64, with its lowest 32 atoms held, in a cell of 1.01 nm² by 25 Å, with a dipole correction. Its k-mesh is 2×2 shifted for structures and 3×3 shifted for energies, which are extrapolated from a Gaussian smearing of 0.2 eV. Each energy had a search for lower electronic states. rev-vdW-DF2's also tested for a magnet, and the other methods have spin only where it found one. In a bond or a structure the slab's atoms are marked (s) and the layer's (l), and z is from the slab's highest atom under the layer alone. Atoms count as bonded within 1.22 times the sum of their covalent radii plus 0.1 Å, and hollows of different stacking aren't told apart. Wavenumbers are with the slab held still, so by the reduced mass the stretch of a bond to one of its atoms is too low, by up to about half where that atom is much the lighter. The layer is held still too, so the stretch of a heavy atom's bond to one of its light atoms can be several times too low. The layer's copies are spectators, and whatever the equation names is added to them. Every structure has that same count, which stay whole on the slab but are arranged anew, and its energy is taken against the layer alone, as its own search arranged it, which needn't be the lowest way. What is added can squeeze the spectators into the rest of a small cell, which can cost more than on a wide face at this coverage. Only a metal atom that is added, bare or in a complex, may bond to spectators, and not if one of its ligands is their like. Any other bond to one counts as another species, and so as another step. Whether such a layer would form, or last at a process's temperature, isn't tested here.", "the_layer_alone_in_rev-vdW-DF2": {"copies_by_their_bonds": {"C to 3 Rh": 4}}, "known_errors": ["Against 9 binding energies of H, O and small molecules on Ru, Rh and Ir, derived from measurements, the mean absolute error was 0.33 eV (29% of the mean size) in rev-vdW-DF2, 0.49 (43%) in r²SCAN+rVV10, 0.33 (29%) in optB88-vdW and 0.29 (25%) in RPBE. In rev-vdW-DF2, all of them were too strong. RPBE's error is mostly that of NH₃ and two alkanes, which it binds too weakly or not at all. In rev-vdW-DF2, 7 differences between them of over 0.2 eV (0.61 on average) were 25% off, and 100% had the right sign. So rev-vdW-DF2 missed our pass mark (0.2 eV and 25%, with differences under 50% off and 85% right in sign). Trends between faces are barely tested. No measured case had a halogen, a precursor or a large ligand, or was on Mo or a compound.", "In all 26 whole reactions that were checked against tabulated enthalpies (of metal halides, carbonyls and RuO₄), all four methods put the way from the gaseous precursor to the film too far uphill, by a mean 1.6 to 1.9 eV a molecule (47% to 57% of the mean size). Their spread doesn't show this error, and how it's shared among the steps is unknown.", "That check is of clean faces. Among spectators only two values were checked, water's binding among O on Ru and CO's barrier to burning among O on Rh (with 0.44 of a layer, against the measured 0.5), and the mean absolute error was 0.18 eV (20% of the mean size) in rev-vdW-DF2, 0.33 (37%) in r²SCAN+rVV10, 0.18 (21%) in optB88-vdW and 0.27 (30%) in RPBE. These are too few for a pass.", "A lower arrangement may exist. A fragment that is no step's reactant has seldom had such a start.", "Of 161 random states and tops on covered faces, a search twice as long from another seed found one lower by over 0.1 eV for 29 (18%), by 1.12 eV at most, and only a higher one for 25. It found one for 1 of the 2 that had none.", "In 14 random cases with no spin in the narrower cells, VASP's r²SCAN+rVV10 gave the saddles' heights over their two ends within 0.008 eV of this program's on average (1.0% of their mean size), and 0.04 eV at worst."], "search": "The learned potential PET-MAD relaxed 56 starts, and then 32 changes to the lowest. Some were set aside, as it broke up (2 starts). Another learned potential relaxed the lowest again. DFT relaxed 5 of the proposed structures.", "reaction": "Rh(solid) + HCl(g) + 3 HF(g) + PH3(g) → RhCl(PF3)* + 3.5 H2(g)", "its_energy_eV": {"covered": {"rev-vdW-DF2": -3.01, "r²SCAN+rVV10": -3.7, "optB88-vdW": -3.33, "RPBE": -1.42, "range": "2.28 eV, 80% of their mean size (0.69 eV without RPBE)", "signs": "agree"}, "clean": {"rev-vdW-DF2": -3.21, "r²SCAN+rVV10": -3.85, "optB88-vdW": -3.43, "RPBE": -1.84}}, "rise_from_the_clean_face_eV": {"rev-vdW-DF2": 0.19, "r²SCAN+rVV10": 0.16, "optB88-vdW": 0.11, "RPBE": 0.42, "range": "0.31 eV, 141% of their mean size (0.08 eV without RPBE)", "signs": "agree"}, "in_rev-vdW-DF2": {"bonded": "Rh to 3 Rh; Cl to 1 Rh; P to 1 Rh", "bonded_on_the_clean_face": "Rh to 3 Rh; Cl to 1 Rh; P to 1 Rh", "bonds_to_the_slab_Å": {"Rh1–Rh(s)": [2.46, 2.5, 2.71], "Cl2–Rh(s)": [2.41], "P4–Rh(s)": [2.25]}, "own_bonds_Å": {"Rh1–Cl2": 2.32, "Rh1–P4": 2.37, "F3–P4": 1.58, "P4–F5": 1.6, "P4–F6": 1.61}, "bader_charge_e": -0.15, "bader_charges_e": {"Rh1": 0.22, "Cl2": -0.36, "F3": -0.79, "P4": 2.34, "F5": -0.78, "F6": -0.79}, "work_function_eV": {"the_layer_alone": 6.57, "with_it": 6.25}, "wavenumbers_cm-1": "38 53 70 83 111 127 152 184 199 205 223 291 311 372 487 710 765 819", "to_the_nearest_spectators_Å": ["F5–O(l) 3.15", "Cl2–O(l) 3.43", "Rh1–C(l) 3.93"], "structure_Å": "Rh1 0.00 0.00 1.94; Cl2 -2.01 1.07 2.39; F3 1.57 -2.16 3.32; P4 2.11 -0.97 2.41; F5 2.25 0.20 3.49; F6 3.66 -1.37 2.58; Rh(s) -0.89 -1.02 -0.11; Rh(s) 1.81 -0.97 0.19; Rh(s) 0.47 1.38 -0.09; Rh(s) -2.26 1.33 0.00; O(l) 4.54 2.14 2.54; O(l) -2.24 4.49 2.54; C(l) 1.57 3.61 1.92"}, "run_times": ["a search for a fragment's layers with the learned potential PET-MAD (104 atoms): 1,546 s on 16 vCPUs (AMD EPYC).", "anneals by molecular dynamics, and relaxations with a learned potential, and not DFT (72 atoms): 79 s on one shared H100.", "relaxations with a learned potential, and not DFT, 2 runs (72 to 78 atoms): 1 to 2 s each on one shared H100.", "rev-vdW-DF2 relaxation of a slab in our DFT code, 9 runs (72 to 78 atoms): 45 to 387 s each on 16 vCPUs (AMD EPYC, Intel Xeon).", "rev-vdW-DF2 single point on a slab in our DFT code, with a search for lower electronic states, 3 runs (72 to 78 atoms): 24 to 285 s each on 16 vCPUs (AMD EPYC).", "a search for a fragment's poses with the learned potential PET-MAD (70 atoms): 612 s on 16 vCPUs (AMD EPYC).", "a search for a fragment's poses among spectators with the learned potential PET-MAD (78 atoms): 255 s on 16 vCPUs (AMD EPYC).", "r²SCAN+rVV10 single point on a slab in our DFT code, with a search for lower electronic states, 2 runs (72 to 78 atoms): 129 to 271 s each on 16 vCPUs (AMD EPYC).", "optB88-vdW single point on a slab in our DFT code, with a search for lower electronic states, 2 runs (72 to 78 atoms): 48 to 122 s each on 16 vCPUs (AMD EPYC, Intel Xeon).", "RPBE single point on a slab in our DFT code, with a search for lower electronic states, 2 runs (72 to 78 atoms): 36 to 68 s each on 16 vCPUs (AMD EPYC, Intel Xeon).", "rev-vdW-DF2 force constants of an adsorbate by finite differences in our DFT code (78 atoms): 1,108 s on 16 vCPUs (Intel Xeon)."]}